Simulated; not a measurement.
{"formula": "CsTl2MgCl5", "space_group": "Immm", "property": "band gap", "method": {"name": "HSE06, without phonons or spin–orbit coupling, but for the values that name the coupling", "program": "dft", "known_error": "In our tests on ten halides of Tl or Pb, HSE06 without spin–orbit coupling missed the measured gap by 0.3 eV on average, either way."}, "notes": ["The change that spin–orbit coupling makes to the gap is from HSE06 made self-consistent with it.", "In our tests on five halides of Tl or Pb, HSE06's gap with the coupling was 0.4 to 1.0 eV narrower than the measured one.", "Coordinates of k are in the reciprocal axes of the conventional cell."], "structure": {"cell": {"a": 4.895, "b": 7.404, "c": 14.92}, "sites": [["Cs", "2a", 0, 0, 0], ["Tl", "4j", 0.5, 0, 0.291], ["Mg", "2c", 0.5, 0.5, 0], ["Cl", "2d", 0.5, 0, 0.5], ["Cl", "8l", 0, 0.2363, 0.3787]], "relaxed_in": "r²SCAN+rVV10", "starting_structure": "a calculated one from the Alexandria database"}, "values": {"band_gap_eV": 4.69, "gap_type": "direct", "valence_top_at": "zone-boundary point k = (0, 0, 1)", "conduction_bottom_at": "zone-boundary point k = (0, 0, 1)", "least_direct_gap_eV": 4.69, "band_gap_with_spin_orbit_eV": 4.43, "least_direct_gap_with_spin_orbit_eV": 4.43}, "ground_state": {"method": "r²SCAN+rVV10", "program": "dft", "energy_above_hull_meV_per_atom": 32, "band_gap_eV": 4.1, "band_gap_with_spin_orbit_eV": 3.83, "magnetic_order": "none"}, "run_times": {"this_property": ["HSE06 single point with band energies (9 atoms, 32 k-points, bands at 3 k-points): 18 s on 16 vCPUs (Intel Xeon).", "HSE06 single point (9 atoms, 16 k-points): 10 s on 16 vCPUs (Intel Xeon).", "HSE06+SOC single point (9 atoms, 16 k-points): 87 s on 16 vCPUs (Intel Xeon).", "Together these used 31 vCPU-minutes."]}}